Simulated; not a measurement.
{"formula": "Pb2MgTeO6", "space_group": "R-3", "property": "effective masses", "method": {"name": "r²SCAN without spin–orbit coupling or phonons, as the bare bands' conductivity masses, averaged over each edge's carriers at 300 K", "program": "The DFT code and BoltzTraP2 26.3.1", "known_error": "In our tests against HSE06 with spin–orbit coupling, r²SCAN's mean masses were 8% off for the electrons of 12 semiconductors and 13% off for the holes of nine, which were mostly too light."}, "notes": ["A carrier's mass is the harmonic mean over directions.", "The distance to the next band is the least at one k-point, among the states within 0.1 eV of the edge.", "Spin–orbit coupling on its heavy atoms can change the masses markedly.", "Coordinates of k are in the reciprocal axes of the conventional cell.", "The remaining notes are on the crystal's structure and ground state.", "The gap in r²SCAN is typically 20 to 30% too narrow, by our tests."], "caution": "Some of these results are doubtful; see the notes after them.", "structure": {"cell": {"a": 5.668, "c": 13.778}, "sites": [["Pb", "6c", 0, 0, 0.2516], ["Mg", "3a", 0, 0, 0], ["Te", "3b", 0, 0, 0.5], ["O", "18f", 0.0158, 0.4714, 0.2475]], "relaxed_in": "r²SCAN", "starting_structure": "a calculated one from the Alexandria database"}, "values": {"electron_mass_mₑ": 0.64, "electron_masses_by_direction_mₑ": {"in the ab plane": 0.69, "along c": 0.55}, "electron_density_of_states_mass_mₑ": 0.63, "effective_density_of_conduction_states_at_300_K_per_cm3": 1.2e+19, "conduction_bottom_at": "Γ", "distance_to_the_next_conduction_band_eV": 3.62, "hole_mass_mₑ": 1.4, "hole_masses_by_direction_mₑ": {"in the ab plane": 1.9, "along c": 0.96}, "hole_density_of_states_mass_mₑ": 4.6, "effective_density_of_valence_states_at_300_K_per_cm3": 2.5e+20, "valence_top_at": "near k = (0.38, −0.37, 1.17)", "distance_to_the_next_valence_band_eV": 0.22}, "ground_state": {"method": "r²SCAN", "program": "dft", "energy_above_hull_meV_per_atom": 2, "magnetic_order": "none"}, "notes_on_the_results": {"notes": ["HSE06 puts the valence top at zone-boundary point k = (0, 0.5, 1), so the holes' masses may differ from these."]}, "run_times": {"this_property": ["r²SCAN single point with band energies, 2 runs (10 atoms, 4×4×4 k-mesh): 5 s (bands at 1 k-point) and 15 s (bands at 74 k-points) on 4 vCPUs (Intel Xeon).", "r²SCAN single point with band energies, 4 runs (10 atoms, 4×4×4 k-mesh): from 7 s (bands at 264 k-points) to 14 s (bands at 320 k-points) on 16 vCPUs (Intel Xeon), summing to 41 s.", "BoltzTraP2, band interpolation and Boltzmann transport (10 atoms, 4 bands, 581 irreducible k-points): 11 s on 4 vCPUs (AMD EPYC).", "Together these used 13 vCPU-minutes."]}}